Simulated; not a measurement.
{"formula": "Y3Al5O12", "space_group": "Ia-3d", "property": "point defect", "of": {"defect": "Cr on Y's site"}, "method": {"name": "HSE06 supercell at one k-point, with the atoms relaxed from where r²SCAN left them after a search in PBEsol, and corrected for its size", "program": "VASP 6.6.1, with our DFT code for the band gap and the permittivities, and pydefect 0.10.1 for the correction", "known_error": "Twelve levels of V to Ni in five semiconductors, none an oxide or halide, lay 0.2 eV too near the valence band on average and up to 0.75; those tests had no relaxation in the hybrid. This method failed a later check on 3d metals on a host atom's site, though it would have passed without the cases in Ge. It missed 10 of 29 measured levels, and we allowed at most a fifth. With each missed one put at a band edge, it was off by 22% of the gap on average, and a guess of mid-gap by 22%. That leaves out 16 more, which it hadn't settled or hadn't been run for. Of the 14 in hosts other than Ge it missed 1, and was off by 9%, against that guess's 22%."}, "notes": ["Only the nearest neighbours are listed, so longer bonds may be left out.", "The remaining notes are on the crystal's structure and ground state.", "The gap in r²SCAN is typically 20 to 30% too narrow, by our tests."], "caution": "Some of these results are doubtful; see the notes after them.", "values": {"host_band_gap_eV": 6.31, "stable_charges": [1, 0, -1], "further_charges_may_be_stable": true, "transition_levels": [{"charges": "+1/0", "above_valence_band_eV": 1.18, "below_conduction_band_eV": 5.13}, {"charges": "0/-1", "above_valence_band_eV": 3.84, "below_conduction_band_eV": 2.46}], "capture_of_a_carrier": {"charge_before": -1, "captures": "hole", "zero_phonon_line_eV": 3.84, "relaxation_energy_eV": 1.64, "mean_phonon_energy_meV": 51, "huang_rhys_factor": 32.5, "classical_barrier_to_nonradiative_capture_eV": 0.74, "emission_peak_if_radiative_eV": 2.2, "emission_width_at_300_K_eV": 0.78}}, "structure": {"cell": {"a": 12.01}, "sites": [["Y", "24c", 0.125, 0, 0.25], ["Al", "16a", 0, 0, 0], ["Al", "24d", 0.375, 0, 0.25], ["O", "96h", 0.0307, 0.0504, 0.6489]], "relaxed_in": "r²SCAN", "starting_structure": "a measured one from the Crystallography Open Database"}, "ground_state": {"method": "r²SCAN", "program": "our DFT code", "energy_above_hull_meV_per_atom": 0, "magnetic_order": "none"}, "notes_on_the_results": {"notes": ["Charges from +3 to −3 were calculated, in a supercell of 80 atoms whose images lie 10.4 Å apart. There, at one mean-value k-point, away from Γ, VASP relaxed 53 defect structures with PBEsol, and then, with r²SCAN, the best at each charge that the defect held. A relaxation stops, often at its first step in the second functional, once it is predicted to gain under 4 meV more in the first or 8 meV in the second, and that gain is counted. One that runs out of steps may have up to 50 meV left. The size correction (after Kumagai and Oba) uses a static permittivity of 11.1.", "VASP then relaxed the perfect cell and nine of the defect's structures in HSE06, on the same lattice. The perfect cell's atoms moved by up to 0.01 Å, which gained 0.02 eV, and the defect's structures were given the same moves beforehand. The valence-band top is the perfect cell's highest level, moved by r²SCAN's step from its k-point to the true top. The gap of 6.31 eV is HSE06's by our DFT code on r²SCAN's structure, plus the 0.05 eV by which relaxing widened it at the cell's k-point.", "With r²SCAN, VASP also ran the states that are stable or nearly so in a larger supercell, of 160 atoms whose images lie 12.0 Å apart, but not every run there finished and came to rest. So they all keep the first cell's energies.", "As the Fermi level rises through the gap, the defect's charge goes from +1 to 0, then −1. (+1/0) lies 1.18 eV above the valence-band top and 5.13 eV below the conduction-band bottom. (0/−1) lies 3.84 eV above the valence-band top and 2.46 eV below the conduction-band bottom.", "Counting from the valence-band top, the study from r²SCAN's energies, in HSE06's gap of 6.26 eV on r²SCAN's structure, has (+2/+1) at 0.43 eV; (+1/0) at 1.68 eV; (0/−1) at 4.25 eV.", "At a charge of +1, with two unpaired electrons and 89% of the atoms' spin on one Cr, it has 6 O at 1.96 to 2.07 Å, where Y had 8 O at 2.30 to 2.44 Å (of which 2 O are now 3.00 Å away), and lies 0.5 Å off the site. At a charge of 0, with three unpaired electrons and 97% of the atoms' spin on one Cr, it has 6 O at 1.98 to 2.31 Å, where Y had 8 O at 2.30 to 2.44 Å (of which 2 O are now 3.08 Å away), and lies 0.6 Å off the site. At a charge of −1, with four unpaired electrons and 97% of the atoms' spin on one Cr, it has 8 O at 2.19 to 2.62 Å, where Y had 8 O at 2.30 to 2.44 Å.", "At a charge of +3 the run of a structure that isn't among the stable ones in r²SCAN didn't finish soundly, and is left out.", "The defect's own relaxation in HSE06 gained 0.11 eV at +3, 0.08 eV at +2, 0.03 eV at +1, 0.01 eV at 0, 0.00 eV at −1, 0.12 eV at −2 and 0.10 eV at −3.", "At a charge of −1 the defect can capture a hole from the valence-band top, which frees 3.84 eV. The atoms then move, by 4.2 amu^½ Å in mass-weighted distance, and give 1.64 eV to phonons, so the emission peaks at 2.20 eV. Of that relaxation, 0.43 eV is the correction for the cell's size, mostly for the ions' polarisation beyond it. The motion and its forces are only those within the cell. By the forces that set off that motion, the phonons' mean energy is 51 meV, and so the Huang–Rhys factor is 32. That makes the band 0.68 eV wide at half its height in the cold, and 0.78 eV at 300 K. The two states' parabolas cross 0.74 eV up, which is the classical barrier to capture without light. Any error in HSE06's gap passes into these energies. Stiff modes rule the phonons' mean energy, so the Huang–Rhys factor is a lower bound. This isn't the light of a transition within Cr's own d or f shells, which wasn't calculated. In our one test, HSE06 put the emission of C in GaN 0.6 eV too low.", "At a charge of +3, +1 and −1 at least one starting structure didn't settle, or rearranged the whole cell, and is left out. Where Cr has a partly filled d or f shell, its levels are less sure, since its starting structures and spins come from semilocal functionals, and a hybrid too can misplace such a shell. At a charge of +3 a state with two unpaired electrons lay lowest in PBEsol, but had some of its charge in a band. So the one that was kept, with no unpaired electrons, may be an excited state, and that charge more stable than it seems.", "These further numbers aren't settled. Another state at a charge of −3 isn't counted, since a carrier is held only weakly or loosely, and a distortion that wasn't calculated might trap it. If it is counted, then by HSE06's own states, at +3, +2, +1, 0, −1, −2 and −3, the uncounted state at a charge of −3 misses being stable by 0.62 eV.", "HSE06 often makes so wide a gap too narrow, by a few tenths of an eV or, in the widest, by over 2 eV, so levels may lie further from one edge or both than is given, and one just inside the true gap may be missed.", "The functionals r²SCAN and HSE06 agree that this defect can turn positive (a donor level) or negative (an acceptor level), but not on its charges: in r²SCAN it is stable at a charge of +2, +1, 0 and −1; in HSE06 at +1, 0 and −1. A level counts here however deep it is, and needn't dope the crystal. Further charges may be stable in each. The defect has no settled list of charges in DD-RSH-CAM. Of the levels that can be compared, (+1/0) differs most: r²SCAN and HSE06 put it 27% and 19% of the way up their gaps, and differ by 8% of the gap. Levels that aren't settled in DD-RSH-CAM are left out of this comparison, and the functionals may differ more on those. These results aren't independent: each hybrid starts from r²SCAN's structures and spins and tries no other charge, and r²SCAN takes HSE06's band edges.", "Across a series of dopants on Y's site in this crystal, r²SCAN, HSE06 and DD-RSH-CAM agree on the trend of the levels that all three give as values. Among 6 dopants, 28 pairs of those levels have the same charges and lie at least 5% of the gap apart in some functional, and all three put 28 of these pairs in the same order. That leaves out any level that one of them doesn't settle, on which they may agree less. On whether a dopant can turn positive, negative, both or neither anywhere in the gap, they agree for 5 of the 6 whose stable charges all three give."]}, "run_times": {"this_property": ["Our DFT code, r²SCAN single point (80 atoms, 3×3×3 k-mesh): 9 s on 16 vCPUs (AMD EPYC).", "Our DFT code, HSE06 single point with band energies (80 atoms, 2×2×2 k-mesh, bands at 1 k-point): 2.5 min on 32 vCPUs (AMD EPYC).", "Our DFT code, r²SCAN single point with band energies (80 atoms, 3×3×3 k-mesh, bands at 4 k-points): 14 s on 16 vCPUs (AMD EPYC).", "Our DFT code, r²SCAN DFPT Γ-point phonons, permittivity and Born charges with their ground state (80 atoms, 3×3×3 k-mesh, further k-points of its own for the field's response): 4.8 min on 16 vCPUs (AMD EPYC).", "pydefect, finite-size charge corrections, 60 runs: 1 to 4 s each on 4 vCPUs, summing to 2.3 min.", "Its runs, timed or not, include those on the perfect crystal, and the semilocal search for the defect's structures."]}}